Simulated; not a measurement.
{"formula": "Cs3Y2PuTe6", "space_group": "C2/m", "property": "magnetic ground state among collinear orders", "method": {"name": "r²SCAN+rVV10", "program": "dft", "known_error": "On compounds of Ce, Yb and the actinides in our tests, it told rightly whether a magnet has a net moment or is an antiferromagnet in 29 of 41, and gave moments to 30 of 43 that have no magnetic order."}, "notes": ["The moments are spins alone, and a site's is that within a sphere whose radius is about 0.4 of its atom's shortest bond.", "The values with spin–orbit coupling rest on a further run, with no atom moved and the spins started along c. All the others leave it out. A small change in an actinide's spin doesn't show that the coupling matters little.", "A partly filled 5f shell has several states in r²SCAN, and a calculation can end in one that is up to 0.1 eV per atom above the lowest, with another gap and another ranking of the magnetic orders.", "The moments on plutonium are the spins alone, without the orbital moment, which opposes the spin and is usually as large or larger. The real moments on plutonium, and their order, may be quite different, or they may vanish. With five 5f electrons plutonium's real moment is about 1 μB at most, and with six it is zero, so a larger spin here doesn't mean a larger real moment.", "With moments on an open 5f shell, the gap in r²SCAN+rVV10 was typically one to two thirds of HSE06's in our tests, both without spin–orbit coupling, which may narrow them."], "caution": "Some of these results are doubtful; see the notes after them.", "structure": {"cell": {"a": 7.891, "b": 13.606, "c": 9.22, "beta": 106.54}, "sites": [["Cs", "2a", 0, 0, 0], ["Cs", "4g", 0, 0.3347, 0], ["Y", "4h", 0, 0.1668, 0.5], ["Pu", "2d", 0, 0.5, 0.5], ["Te", "4i", 0.2251, 0, 0.6917], ["Te", "8j", 0.2335, 0.331, 0.6922]], "relaxed_in": "r²SCAN+rVV10", "starting_structure": "a calculated one from the Alexandria database"}, "values": {"magnetic_order": "ferromagnetic", "kind_of_order_is_decided_in_this_method": false, "net_moment_μB_per_formula_unit": 5.0, "magnetisation_T": 0.12, "site_moments_μB": {"Pu": 4.97}, "with_spin_orbit": {"sizes_of_spin_moments_μB": {"Pu": 4.8}, "net_spin_moment_μB_per_formula_unit": 4.87}, "without_it_on_the_same_k_points": {"sizes_of_spin_moments_μB": {"Pu": 4.97}, "net_spin_moment_μB_per_formula_unit": 5.0}}, "ground_state": {"method": "r²SCAN+rVV10", "program": "dft", "energy_above_hull_meV_per_atom": 1}, "notes_on_the_results": {"notes": ["By their coarse meshes of k-points, the list's energies can be several meV off.", "The magnetic order is undecided, since the lowest states are too close to rank with confidence. One of them has opposed spins and no net moment, and the values are for another.", "No state is clearly lower than this one, of those found from six collinear starts. The list's distances and energies, per Pu, are from rougher runs with fewer k-points, on the structure relaxed from parallel spins. With the full k-points, and relaxed only where that promised a gain, the best other state lies 0.2 meV per Pu lower. That is so slight that parallel spins are shown by convention. The gap depends on the order: in r²SCAN+rVV10 and on the same k-points, another state, with opposed spins and no net moment, has a gap that is 0.15 eV wider. The list leaves out further states, from +0.9 up."]}}